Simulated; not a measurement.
{"formula": "Cu2Se3O6", "space_group": "P-1", "property": "effective masses", "method": {"name": "r²SCAN+rVV10 without spin–orbit coupling or phonons, as the bare bands' conductivity masses, averaged over each edge's carriers at 300 K", "program": "The DFT code and BoltzTraP2 26.3.1"}, "notes": ["A carrier's mass is the harmonic mean over directions.", "The distance to the next band is the least at one k-point, among the states within 0.1 eV of the edge.", "The moments are held in their order, which a real crystal may have lost at 300 K. Another order, even of nearly the same energy, can halve or double a heavy mass.", "The remaining notes are on the crystal's structure and ground state.", "r²SCAN binds monovalent Cu in oxides too weakly against divalent Cu and the metal, by about 0.1 eV for each Cu atom in our test against measurement. So it makes Cu₂O unstable against CuO and Cu, though the real one is stable.", "Without a U, the gap in r²SCAN+rVV10 of a compound with moments on an open d shell can be several times too narrow.", "r²SCAN+rVV10 can choose the wrong magnetic order, or give one to a crystal that really has none."], "caution": "Some of these results are doubtful; see the notes after them.", "values": {"electron_mass_mₑ": 4.1, "electron_masses_by_direction_mₑ": {"at 4° from b": 1.6, "at 16° from the normal to the bc plane": 14, "at 14° from the normal to the ab plane": 27}, "electron_mass_within_layers_mₑ": 15, "electron_density_of_states_mass_mₑ": 5.8, "effective_density_of_conduction_states_at_300_K_per_cm3": 3.5e+20, "distance_to_the_next_conduction_band_of_its_spin_eV": 0.04, "hole_mass_mₑ": 6.1, "hole_masses_by_direction_mₑ": {"at 3° from b": 3.1, "at 2° from the normal to the bc plane": 6.6, "at 3° from the normal to the ab plane": 44}, "hole_mass_within_layers_mₑ": 10, "hole_density_of_states_mass_mₑ": 3.9, "effective_density_of_valence_states_at_300_K_per_cm3": 2e+20, "distance_to_the_next_valence_band_of_its_spin_eV": 0.0}, "structure": {"cell": {"a": 5.773, "b": 6.412, "c": 9.527, "alpha": 90.26, "beta": 91.57, "gamma": 107.16}, "sites": [["Cu", "2i", 0.0631, 0.3251, 0.4084], ["Cu", "2i", 0.2957, 0.6055, 0.0315], ["Se", "2i", 0.0678, 0.9302, 0.8622], ["Se", "2i", 0.3885, 0.8243, 0.3489], ["Se", "2i", 0.3864, 0.4846, 0.6935], ["O", "2i", 0.0478, 0.6709, 0.9176], ["O", "2i", 0.132, 0.9306, 0.6883], ["O", "2i", 0.1536, 0.645, 0.4333], ["O", "2i", 0.2811, 0.8133, 0.1817], ["O", "2i", 0.3861, 0.3093, 0.3698], ["O", "2i", 0.449, 0.4897, 0.8725]], "relaxed_in": "r²SCAN+rVV10", "starting_structure": "a calculated one from the Alexandria database"}, "ground_state": {"method": "r²SCAN+rVV10", "program": "dft", "energy_above_hull_meV_per_atom": 137, "magnetic_order": "antiferromagnetic"}, "notes_on_the_results": {"notes": ["The gap of these bands, 0.28 eV, is well under HSE06's, 0.71, but HSE06 can overstate the gaps of such compounds, so either may be the nearer.", "The magnetic cell is twice as large as the crystal's primitive cell. That folds the bands, so the next band can be the same one, brought from another wavevector."], "on_the_method": {"known_error": "We have no test on magnets or on bands as narrow as its electrons' and holes', whose masses depend strongly on the functional, and whose real carriers often hop as small polarons."}}, "run_times": {"this_property": ["r²SCAN+rVV10 single point with band energies, 8 runs (44 atoms, 60 k-points, spin-polarised): from 56 s (bands at 1 k-point) to 6.7 min (bands at 266 k-points) on 16 vCPUs (AMD EPYC), summing to 30 min.", "BoltzTraP2, band interpolation and Boltzmann transport (44 atoms, 16 bands, 545 irreducible k-points): 6 s on 4 vCPUs (Intel Xeon).", "Together these used 8.0 vCPU-hours."]}}